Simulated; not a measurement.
{"formula": "MnPt", "space_group": "P4/mmm", "property": "surface energy and work function", "of": {"face": "(0 0 1)", "termination": "half a plane of Mn, with Pt at 1.83 Å beneath it as cut"}, "method": {"name": "r²SCAN on a slab", "program": "dft", "known_error": "In our r²SCAN tests on four faces of Fe and Ni, work functions were 0.25 to 1.0 eV too low, and Fe's mean surface energy matched measurement; other magnets' are untested."}, "notes": ["The slab was started in the crystal's magnetic order, and no other was tried at the face.", "The surface stress is rough: in our test on one face of a metal, it went from 0.8 to 1.9 N/m with the mesh and the thickness.", "The moments are sizes, for each element's outermost atoms, however deep those lie. Each is within a sphere whose radius is about 0.4 of its atom's shortest bond, so a change in that bond at the face changes the value by that alone.", "The cut leaves half of one plane on each side, and a face that ends in a whole plane can have very different values.", "The cut breaks 49.8 Mn–Pt (2.71 Å) and 12.5 Mn–Mn (2.83 Å) bonds per nm², for the two new faces together.", "The slab is bare and stoichiometric. A learned potential (PET-OMat) chose its cut and starting positions, from which r²SCAN relaxed it. A reconstruction may have been missed, and no other thickness was tried.", "The values leave out spin–orbit coupling.", "The remaining notes are on the crystal's structure and ground state.", "r²SCAN can give a metal moments that are too large, or that the real one lacks, and can choose the wrong order.", "r²SCAN's large moments on Mn made several metals' volumes over 5% too large in our tests."], "values": {"surface_energy_J_per_m2": 2.3, "work_function_eV": 3.87, "tensile_surface_stress_averaged_over_directions_N_per_m": 0.6, "outer_atoms_move_out_from_slab_middle_A": {"Mn": -0.26}, "moment_within_spheres_of_topmost_atoms_μB": {"Mn": 4.2}, "their_moment_within_spheres_in_the_crystal_μB": {"Mn": 4.04}}, "structure": {"cell": {"a": 2.834, "c": 3.659}, "sites": [["Mn", "1a", 0, 0, 0], ["Pt", "1d", 0.5, 0.5, 0.5]], "relaxed_in": "r²SCAN", "starting_structure": "a measured one from the Crystallography Open Database", "slab": {"atoms": 24, "thickness_A": 11.0, "surface_cell": {"a": 5.67, "b": 5.67, "gamma": 90.0}}}, "ground_state": {"method": "r²SCAN", "program": "dft", "energy_above_hull_meV_per_atom": 0, "magnetic_order": "antiferromagnetic"}, "notes_on_the_results": {"notes": ["Another cut of this face gives 2.28 J/m², as the mean of its two sides."]}, "run_times": {"this_property": ["The learned potential PET-OMat, screening and relaxations of candidate slabs, 3 runs (at most 96 atoms): from 26 s (1 face) to 1.8 min (12 faces) on 16 vCPUs, summing to 2.7 min.", "r²SCAN relaxation in a fixed cell, 5 runs (spin-polarised, cell with vacuum): from 78 s (12 atoms, 81 k-points, 3 steps) to 5.4 min (32 atoms, 35 k-points, 5 steps) on 16 vCPUs (AMD EPYC), summing to 15 min.", "r²SCAN single point, 7 runs (spin-polarised): from 29 s (12 atoms, 196 k-points, cell with vacuum) to 4.1 min (32 atoms, 80 k-points, cell with vacuum) on 16 vCPUs (AMD EPYC), summing to 13 min.", "r²SCAN single point, 3 runs (4 atoms, spin-polarised): from 29 s (3,528 k-points) to 66 s (3,450 k-points) on 4 vCPUs (AMD EPYC), summing to 2.5 min.", "Together these used 8.2 vCPU-hours.", "These runs were for 5 cuts of its faces together."]}}